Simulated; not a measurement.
{"material": "amorphous Ta₆₇Si₃₃ oxide", "nominal_atomic_percent": {"O": 70.01, "Si": 9.9, "Ta": 20.09}, "how_its_cells_were_made": "The learned potential PET-MAD-S 1.6 cooled 6 melts of about 100 atoms (starting temperature 4200 to 4500 K) at 92 to 99 K/ps, with its pressure corrected to DFT's, to 45% of their starting temperature, and then to 300 K in a few ps. VASP, in r²SCAN+rVV10 without spin, then relaxed each glass's atoms and volume at 0 K. Springs kept the hot anions from pairing. So fast a quench leaves more disorder than a real glass has, and the composition may really crystallise or unmix.", "cell": "Number 2 of 6. One cell's values scatter about the glass's.", "atoms_in_the_cell": {"O": 70, "Si": 10, "Ta": 20}, "structure": {"method": "A learned potential's quench, last relaxed in r²SCAN+rVV10 by our DFT code.", "cubic_cell_side_angstrom": 11.083, "positions_angstrom": {"O": [[5.23, 3.28, 8.91], [10.59, 8.02, 10.49], [7.81, 6.87, 0.65], [3.62, 9.14, 0.95], [3.15, 3.78, 2.72], [10.54, 0.81, 10.58], [7.88, 4.97, 5.59], [5.62, 10.93, 2.98], [1.12, 10.1, 0.34], [9.74, 5.97, 3.27], [8.88, 1.63, 7.94], [7.18, 7.19, 9.01], [6.1, 9.17, 4.94], [0.77, 5.56, 1.85], [10.67, 2.78, 1.37], [2.24, 1.47, 5.54], [0.82, 2.66, 3.6], [0.68, 5.79, 9.57], [2.31, 6.48, 6.84], [8.31, 10.2, 6.5], [10.1, 10.03, 8.75], [0.7, 8.0, 8.2], [9.27, 3.38, 3.52], [6.47, 3.52, 4.1], [0.27, 4.77, 7.17], [2.11, 1.4, 10.75], [5.97, 5.64, 7.11], [7.16, 2.19, 10.39], [1.93, 3.87, 0.23], [4.86, 7.52, 2.84], [9.7, 8.58, 4.43], [2.13, 9.26, 6.59], [10.97, 3.29, 9.36], [6.52, 2.8, 6.73], [4.66, 5.24, 1.58], [1.13, 10.42, 3.93], [5.41, 7.17, 0.06], [10.08, 0.87, 3.16], [5.59, 9.19, 9.77], [0.36, 6.6, 5.18], [7.25, 0.4, 1.16], [6.35, 0.69, 8.38], [5.56, 2.42, 1.39], [4.73, 5.37, 4.39], [3.92, 7.86, 5.23], [3.15, 0.39, 2.22], [4.94, 0.57, 10.74], [7.33, 6.8, 3.5], [4.05, 3.44, 6.17], [9.61, 6.57, 8.37], [3.34, 7.78, 8.67], [7.98, 7.45, 6.31], [10.53, 10.73, 5.53], [0.6, 0.59, 7.35], [3.61, 1.03, 8.09], [6.67, 8.93, 1.49], [1.9, 4.49, 5.2], [3.24, 10.04, 9.73], [0.36, 8.43, 2.6], [3.79, 10.52, 4.73], [8.36, 9.64, 10.46], [9.81, 9.95, 1.51], [8.07, 10.14, 3.46], [2.51, 6.49, 3.33], [2.3, 3.87, 8.55], [7.95, 4.31, 8.45], [2.81, 6.66, 0.11], [6.94, 4.77, 2.14], [4.75, 9.74, 7.08], [4.28, 1.99, 3.87]], "Si": [[3.98, 6.81, 3.99], [4.61, 9.31, 5.52], [2.17, 7.93, 7.56], [10.89, 7.11, 9.2], [4.21, 0.38, 3.43], [1.18, 5.6, 6.12], [6.23, 1.34, 0.32], [6.96, 10.33, 2.27], [10.41, 2.4, 2.93], [0.78, 4.45, 8.68]], "Ta": [[1.39, 10.84, 5.77], [0.39, 6.75, 3.27], [10.38, 10.03, 3.35], [6.28, 6.66, 1.87], [0.49, 2.34, 10.88], [7.88, 6.12, 7.69], [2.81, 10.83, 0.4], [5.19, 3.69, 2.66], [10.31, 9.94, 10.79], [8.2, 4.99, 3.72], [3.77, 2.86, 7.96], [5.87, 4.31, 5.84], [2.47, 2.94, 4.39], [3.88, 8.11, 10.49], [2.53, 5.22, 1.29], [4.89, 10.72, 8.72], [7.16, 8.26, 10.62], [9.82, 0.09, 7.37], [7.97, 8.94, 5.2], [7.28, 2.53, 8.51]]}}, "density": {"method": "The volume that VASP's r²SCAN+rVV10 gave after the learned potential's quench.", "known_error": "It was 4% from the measured density (root mean square) in 45 oxide glasses and dense films.", "g_per_cm3": 6.12}, "thermal_conductivity": {"method": "Calculated by the harmonic theory of Allen and Feldman, in r²SCAN+rVV10 without spin, by our plane-wave PAW DFT code. That relaxed the cell's atoms again at its volume, to 0.003 eV/Å, and found its force constants by perturbation theory, at 500 eV and Γ. They were interpolated to 4×4×4 wavevectors, with the long-ranged forces of the Born charges. A mode's diffusivity sums its couplings to the others by the heat flux, and we gave that sum's delta function a Gaussian's standard deviation of 1.3 meV, which is four spacings of the lower half of the modes. The modes have Bose–Einstein statistics, and the structure is frozen at every temperature. Anharmonicity, the long free paths of sound waves, any electrons' heat and a film's interfaces are left out.", "known_error": "It usually reads low, and it failed its check on films. For about 55 bulk oxide glasses at room temperature, it gave a median 0.8 of the measured value, and 0.65 to 1.1 for eight in ten. About a quarter of those were measured as diffusivities, which we multiplied by our own heat capacities. For 19 oxide and nitride films the median was 0.8 too, but that range was 0.5 to 1.6, and it predicted the changes between one laboratory's films no better than assuming none. In–Zn and In–Ga–Zn oxides read 0.45 to 0.75, and no oxide of Hf or Zr could be checked. Other temperatures are nearly unchecked, and the cold values can be much lower still, as Si₃N₄'s was at 100 K.", "at_300_k_w_per_m_k": 0.681, "along_x_y_and_z_at_300_k_w_per_m_k": [0.619, 0.747, 0.676], "by_temperature_w_per_m_k": {"100 K": 0.36, "150 K": 0.479, "200 K": 0.564, "250 K": 0.629, "300 K": 0.681, "400 K": 0.752, "500 K": 0.797, "600 K": 0.827}}, "dielectric_response": {"method": "Perturbation theory in r²SCAN+rVV10 by our DFT code, on a shifted 2×2×2 mesh, with the ions' part from the harmonic modes at Γ. One soft mode can dominate that part in a cell.", "known_error": "These weren't themselves checked against measurements. In 356 oxide cells both constants were a median 2% above those of a method in VASP, whose static constant erred by about 25% against measured oxides. That one was 1.6 to 1.8 times too high for five of nine films with much La or Zr, and only 0.4 to 0.6 of the four highest measured constants, those of Nb₂O₅, SrTa₂O₆, LaLuO₃ and a bismuth borate.", "electronic_dielectric_constant": 3.67, "static_dielectric_constant": 13.1, "mean_born_charges_e": {"O": -2.25, "Si": 3.95, "Ta": 5.88}}, "run_times": ["r²SCAN+rVV10 relaxation, perturbation theory with a field and Allen–Feldman sums in our DFT code (100 atoms): 517 s on 16 vCPUs (AMD EPYC)."]}